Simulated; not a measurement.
{"formula": "Hf4CN3", "space_group": "Pm-3m", "property": "optical response and colour of a metal", "method": {"name": "r²SCAN", "program": "dft", "known_error": "In our tests on 21 metals, its reflectance near 633 nm missed the measured one by 4 percentage points in the median, but by 19 to 28 in copper, TiN and AuAl₂, and in an earlier test by 38 in VN."}, "notes": ["The spectrum is that of independent particles, without local fields or spin–orbit coupling. The free electrons' damping isn't calculated, but taken as 0.1 eV. The transitions between bands are smeared by 0.1 eV, and their lifetimes, which would smooth peaks and dips, are left out.", "A reflectance is a flat surface's at normal incidence, and the colour is that of its mirror reflection in daylight. They and ε are means over polarisations. The film is free-standing and has that mean ε, and the sunlight is AM1.5G. The sphere is far smaller than the wavelength, and a value for a range is a mean over photon energy. The dip is the lowest clear local minimum from 390 to 750 nm, and its place is only rough.", "The lowest plasmon is taken as the first energy at which ε₁ rises through zero with an ε₂ under 2, or under 5 if that zero is sharp. The strongest peak of energy loss can lie far higher."], "structure": {"cell": {"a": 4.554}, "sites": [["Hf", "1a", 0, 0, 0], ["Hf", "3c", 0, 0.5, 0.5], ["C", "1b", 0.5, 0.5, 0.5], ["N", "3d", 0.5, 0, 0]], "relaxed_in": "r²SCAN", "starting_structure": "a calculated one from the Alexandria database"}, "values": {"unscreened_plasma_energy_of_free_electrons_eV": 7.54, "lowest_plasmon_eV": 2.89, "interband_onset_eV": null, "width_of_clear_window_above_plasmon_eV": 0.0, "reflectance_percent": {"450 nm": 41, "550 nm": 82, "633 nm": 87, "650 nm": 88}, "permittivity_at_633_nm": {"ε1": -11, "ε2": 2.9}, "dip_in_reflectance": {"wavelength_nm": 410, "reflectance_percent": 11}, "interband_ε2": {"0.5 eV": 85, "0.75 eV": 20, "1 eV": 6.2, "1.25 eV": 3.1, "1.5 eV": 2.6, "2 eV": 2.1, "3 eV": 1.6, "5 eV": 4.7}, "plasmonic_quality_−ε1/ε2_at_633_nm": 3.9, "colour_CIELAB": {"L*": 92, "a*": -10, "b*": 33, "C*": 35}, "sunlight_absorbed_by_an_opaque_piece_percent": 19, "daylight_through_a_10_nm_film_percent": 67, "absorption_of_a_small_sphere_in_water_um2_per_um3": {"400 to 700 nm": 53, "700 to 1350 nm": 1.4}, "mean_interband_ε2_from_800_to_2500_nm": 16}, "ground_state": {"method": "r²SCAN", "program": "dft", "energy_above_hull_meV_per_atom": 13, "magnetic_order": "none"}, "notes_on_the_results": {"notes": ["With the transitions between bands, the lowest plasmon lies at 2.89 eV, where the mean ε₁ rises through zero and ε₂, with the free electrons' part, is 1.6.", "Up to 8 eV, the mean ε₂ of the transitions between bands has a local peak of 8.3 at 6.2 eV. It is already over 1 at 0.3 eV, the lowest energy that is looked at, so no onset is given. It is over 1 at the plasmon, so no clear window, in which it would stay under 1, opens there.", "Between 0.5 and 5 eV, a small sphere of it in water absorbs with its most prominent peak at 2.54 eV, where its cross-section for each volume is 196 μm² per μm³ and ε is −3.4 + 1.4i. The sphere's plasmon needs ε₁ near −3.5 and a small ε₂."]}, "run_times": {"this_property": ["r²SCAN single point with independent-particle optics (8 atoms, 686 k-points, 52 empty bands): 4.9 min on 4 vCPUs (AMD EPYC)."]}}